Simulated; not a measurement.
{"formula": "AgAu3Zn5", "space_group": "P6_3/mcm", "property": "Bader charges", "method": {"name": "r²SCAN, with Bader's analysis of the density", "program": "our DFT code", "known_error": "In our tests on over 100 crystals, our DFT code's and VASP's mean charges of an element differed by 0.01 e in the median, and by about 0.3 e at most, in perchlorates, where our DFT code's match a calculation with all the electrons."}, "notes": ["Sites are numbered by element in the order of the structure's list, and are given only where an element's atoms differ by 0.05 e or more.", "A Bader charge is not an oxidation state: in a salt it's usually smaller, and in an alloy it also counts how the atoms share the space.", "Our own script averages the atoms' charges, and gives any maximum of the density on a bond between two like atoms of a non-metal or metalloid to those atoms.", "Electrons between the atoms, as in an electride, count as an atom's unless the density has a maximum there.", "The values leave out spin–orbit coupling."], "structure": {"cell": {"a": 7.746, "c": 5.424}, "sites": [["Ag", "2b", 0, 0, 0], ["Au", "6g", 0.3638, 0, 0.25], ["Zn", "4d", "1/3", "2/3", 0], ["Zn", "6g", 0.6937, 0, 0.25]], "relaxed_in": "r²SCAN", "starting_structure": "a calculated one from the Alexandria database"}, "values": {"mean_charges_e": {"Ag": -0.03, "Au": -0.82, "Zn": 0.5}, "charges_of_unlike_sites_e": {"Zn1": 0.45, "Zn2": 0.52}, "mean_basin_volumes_Å3": {"Ag": 16.2, "Au": 21.3, "Zn": 12.2}}, "ground_state": {"method": "r²SCAN", "program": "our DFT code", "energy_above_hull_meV_per_atom": 10, "magnetic_order": "none"}, "run_times": {"this_property": ["Our DFT code, r²SCAN single point with Bader charges (18 atoms, 441 k-points): 17 s on 16 vCPUs (AMD EPYC)."]}}